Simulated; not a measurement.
{"formula": "K2NHS2O6", "space_group": "C2/c", "property": "Bader charges", "method": {"name": "r²SCAN, with Bader's analysis of the density", "program": "our DFT code", "known_error": "In our tests on over 100 crystals, our DFT code's and VASP's mean charges of an element differed by 0.01 e in the median, and by about 0.3 e at most, in perchlorates, where our DFT code's match a calculation with all the electrons."}, "notes": ["A Bader charge is not an oxidation state: in a salt it's usually smaller, and in an alloy it also counts how the atoms share the space.", "Our own script averages the atoms' charges, and gives any maximum of the density on a bond between two like atoms of a non-metal or metalloid to those atoms.", "The remaining notes are on the crystal's structure and ground state.", "A real form can lie above another if it is made at high pressure or temperature. DFT can also misrank two forms, as r²SCAN puts rutile above anatase, and hcp Co above bcc.", "The gap in r²SCAN is typically 20 to 30% too narrow, by our tests."], "structure": {"cell": {"a": 12.408, "b": 7.608, "c": 7.069, "beta": 89.83}, "sites": [["K", "8f", 0.1568, 0.1355, 0.3615], ["N", "4e", 0, 0.5797, 0.25], ["H", "4e", 0, 0.4467, 0.25], ["S", "8f", 0.0996, 0.3245, 0.8674], ["O", "8f", 0.0536, 0.2351, 0.032], ["O", "8f", 0.1481, 0.1983, 0.7369], ["O", "8f", 0.1694, 0.4714, 0.9136]], "relaxed_in": "r²SCAN", "starting_structure": "a measured one from the Crystallography Open Database"}, "values": {"mean_charges_e": {"K": 0.9, "N": -1.58, "H": 0.5, "S": 3.93, "O": -1.43}, "mean_basin_volumes_Å3": {"K": 19.4, "N": 12.7, "H": 2.7, "S": 3.9, "O": 17.4}}, "ground_state": {"method": "r²SCAN", "program": "our DFT code", "energy_above_hull_meV_per_atom": 55, "magnetic_order": "none"}, "notes_on_the_results": {"notes": ["The remaining notes are on the crystal's structure and ground state.", "Another structure of this formula, one from the Materials Project in space group Cc, lies 7 meV per atom below the crystal."]}, "run_times": {"this_property": ["Our DFT code, r²SCAN single point with Bader charges (24 atoms, 135 k-points): 15 s on 16 vCPUs (AMD EPYC)."]}}